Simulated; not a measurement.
{"formula": "Lu5GaS9", "space_group": "P-1", "property": "point defect", "of": {"defect": "Ga on Lu's site", "site": ["Lu", "2i", 0.0358, 0.1891, 0.4565]}, "method": {"name": "HSE06 supercell at one k-point, with the atoms held where r²SCAN left them after a search in PBEsol, and corrected for its size", "program": "VASP 6.6.1, with our DFT code for the band gap and the permittivities, and pydefect 0.10.1 for the correction"}, "notes": ["VASP then ran HSE06 on six of the defect's structures and on the perfect cell, with the atoms held. Those are the states that were stable in r²SCAN or might become so, and the hybrid hasn't tested any other charge. The valence-band top is the perfect cell's highest level, moved by r²SCAN's step from its k-point to the true top, and the gap of 2.8 eV is HSE06's by our DFT code.", "The remaining notes are on the crystal's structure and ground state.", "The gap in r²SCAN is typically 20 to 30% too narrow, by our tests."], "caution": "Some of these results are doubtful; see the notes after them.", "values": {"host_band_gap_eV": 2.76, "stable_charges": [2, 0, -1], "further_charges_may_be_stable": true, "transition_levels": [{"charges": "+2/0", "above_valence_band_eV": 0.9, "below_conduction_band_eV": 1.85}, {"charges": "0/-1", "above_valence_band_eV": 2.67, "below_conduction_band_eV": 0.09}]}, "structure": {"cell": {"a": 7.745, "b": 10.045, "c": 10.147, "alpha": 106.29, "beta": 100.27, "gamma": 101.86}, "sites": [["Lu", "2i", 0.0358, 0.1891, 0.4565], ["Lu", "2i", 0.1375, 0.8537, 0.2227], ["Lu", "2i", 0.2486, 0.4896, 0.0101], ["Lu", "2i", 0.3097, 0.8218, 0.8782], ["Lu", "2i", 0.361, 0.1575, 0.7668], ["Ga", "2i", 0.3772, 0.5978, 0.4747], ["S", "2i", 0.0484, 0.6678, 0.9572], ["S", "2i", 0.0869, 0.9819, 0.8147], ["S", "2i", 0.1396, 0.3217, 0.7359], ["S", "2i", 0.1884, 0.6634, 0.6097], ["S", "2i", 0.2324, 0.0038, 0.4942], ["S", "2i", 0.3258, 0.3508, 0.3996], ["S", "2i", 0.3493, 0.6766, 0.2794], ["S", "2i", 0.418, 0.9923, 0.1545], ["S", "2i", 0.4801, 0.3338, 0.0393]], "relaxed_in": "r²SCAN", "starting_structure": "a measured one from the Crystallography Open Database"}, "ground_state": {"method": "r²SCAN", "program": "our DFT code", "energy_above_hull_meV_per_atom": 0, "magnetic_order": "none"}, "notes_on_the_results": {"notes": ["Charges from +4 to −2 were calculated, in a supercell of 60 atoms whose images lie 11.4 Å apart. There, at one mean-value k-point, away from Γ, VASP relaxed 26 defect structures with PBEsol, and then, with r²SCAN, the best at each charge that the defect held. A relaxation stops, often at its first step in the second functional, once it is predicted to gain under 4 meV more in the first or 8 meV in the second, and that gain is counted. One that runs out of steps may have up to 50 meV left. The size correction (after Kumagai and Oba) uses a static permittivity of 12.2 to 13.5 by axis. Of three sites it is on the one that is lowest at a charge of 0, by 0.02 and 0.25 eV in PBEsol. Its other charges were started only there, and on another site its levels may differ. Of the five sites that Lu has, only three were calculated.", "As the Fermi level rises through the gap, the defect's charge seems to go from +2 to 0, then −1. (+2/0) lies 0.90 eV above the valence-band top and 1.85 eV below the conduction-band bottom. It takes more than one electron at once (negative U), and there the charge +1 lies 0.65 eV higher. (0/−1) lies 2.67 eV above the valence-band top and 0.09 eV below the conduction-band bottom.", "Counting from the valence-band top, the study from r²SCAN's energies, in the same gap, has (+2/0) at 0.77 eV; (0/−1) at 2.56 eV; (−1/−2) at 2.73 eV.", "At a charge of 0, it has 6 S at 2.39 to 2.93 Å, where Lu had 6 S at 2.62 to 2.75 Å, and lies 0.4 Å off the site. At a charge of −1, with one unpaired electron and 51% of the atoms' spin on one Ga, it has 6 S at 2.53 to 2.90 Å, where Lu had 6 S at 2.62 to 2.75 Å. At a charge of +2, it has 4 S at 2.26 to 2.34 Å, where Lu had 6 S at 2.62 to 2.75 Å (of which 3 S are now 3.82 to 4.58 Å away), and lies 2.0 Å off the site, and 2 S atoms have moved 0.7 to 0.8 Å towards the defect's site, and two S have formed a bond of 2.10 Å.", "At a charge of +2 it has moved so far that it is really an interstitial beside a vacancy. An electron that might trap itself beside it wasn't sought. This Ga has no valence electron left to give once the defect's charge is 0, so at +2 the further holes are on the host's atoms. Only the nearest neighbours are listed, so longer bonds may be left out.", "The study in r²SCAN has these doubts, which the hybrid hasn't tested. A separate search, for the crystal's doping limits, found this defect lower, with a formation energy at the valence-band top of 5.92 eV at a charge of −2, though perhaps on another site. So a stable charge or a level may be missing or wrong here.", "The level (0/−1) lies so near the conduction-band bottom that the charge −1 may not be stable. HSE06 often makes so wide a gap too narrow, by a few tenths of an eV or, in the widest, by over 2 eV, so levels may lie further from one edge or both than is given, and one just inside the true gap may be missed."], "on_the_method": {"known_error": "This sort of defect wasn't checked systematically, but donors' levels deeper than 0.1 eV were 0.3 eV from measured ones on average, and anion vacancies' 0.5 eV."}}, "run_times": {"this_property": ["Our DFT code, r²SCAN single point (30 atoms, 12 k-points): 46 s on 4 vCPUs (Intel Xeon).", "Our DFT code, HSE06 single point (30 atoms, 12 k-points): 3.4 min on 32 vCPUs (Intel Xeon).", "Our DFT code, r²SCAN single point with band energies (30 atoms, 36 k-points, bands at 4 k-points): 12 s on 16 vCPUs (AMD EPYC).", "Our DFT code, r²SCAN DFPT Γ-point phonons, permittivity and Born charges with their ground state (30 atoms, 36 k-points, further k-points of its own for the field's response): 5.4 min on 16 vCPUs (AMD EPYC).", "pydefect, finite-size charge corrections, 37 runs: 2 to 7 s each on 4 vCPUs, summing to 97 s.", "Its runs, timed or not, include those on the perfect crystal, and the semilocal search for the defect's structures."]}}